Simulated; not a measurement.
{"formula": "CaCr2Al20", "space_group": "Fd-3m", "property": "surface energy and work function", "of": {"face": "(1 1 1)", "terminations": ["3 Al, with CrAl3 at 0.47 Å beneath it as cut", "Ca, with 3 Al at 0.70 Å beneath it as cut"]}, "method": {"name": "r²SCAN on a slab", "program": "dft", "known_error": "In our r²SCAN tests on four faces of Fe and Ni, work functions were 0.25 to 1.0 eV too low, and Fe's mean surface energy matched measurement; other magnets' are untested."}, "notes": ["The slab was started in the crystal's magnetic order, and no other was tried at the face.", "The surface stress is rough: in our test on one face of a metal, it went from 0.8 to 1.9 N/m with the mesh and the thickness.", "The moments are sizes, for each element's outermost atoms, however deep those lie. Each is within a sphere whose radius is about 0.4 of its atom's shortest bond, so a change in that bond at the face changes the value by that alone.", "The cut breaks 33.5 Al–Al (2.70 to 3.08 Å), 13.4 Ca–Al (3.11 to 3.20 Å) and 3.3 Cr–Al (2.55 Å) bonds per nm², for the two new faces together.", "The slab's two sides differ, so its energy and stress are their means, and any pair of numbers is in the order of the terminations.", "The slab is bare and stoichiometric. A learned potential (PET-OMat) chose its cut and starting positions, from which r²SCAN relaxed it, with its middle held. A reconstruction may have been missed, and no other thickness was tried.", "The remaining notes are on the crystal's structure and ground state.", "r²SCAN puts the magnetic metals Cr, Fe and Co too low in energy beside many of their compounds, so one that has been made can seem unstable, most of all where that element is among its competing phases.", "r²SCAN can give a metal moments that are too large, or that the real one lacks, and can choose the wrong order."], "values": {"mean_surface_energy_J_per_m2": 1.0, "work_function_eV": [4.37, 3.52], "mean_tensile_surface_stress_averaged_over_directions_N_per_m": 2.3, "outer_atoms_move_out_from_slab_middle_A": [{"Al": 0.05}, {"Ca": -0.15}], "moment_within_spheres_of_topmost_atoms_μB": [{"Cr": 2.93}, {"Cr": 1.69}], "their_moment_within_spheres_in_the_crystal_μB": [{"Cr": 1.71}, {"Cr": 1.71}]}, "structure": {"origin_choice": 2, "cell": {"a": 14.382}, "sites": [["Ca", "8a", 0.125, 0.125, 0.125], ["Cr", "16d", 0.5, 0.5, 0.5], ["Al", "16c", 0, 0, 0], ["Al", "48f", 0.4884, 0.125, 0.125], ["Al", "96g", 0.0584, 0.0584, 0.3262]], "relaxed_in": "r²SCAN", "starting_structure": "a calculated one from the Materials Project", "slab": {"atoms": 92, "thickness_A": 16.6, "surface_cell": {"a": 10.17, "b": 10.17, "gamma": 120.0}}}, "ground_state": {"method": "r²SCAN", "program": "dft", "energy_above_hull_meV_per_atom": 6, "magnetic_order": "ferromagnetic"}, "notes_on_the_results": {"notes": ["Another cut of this face gives 0.97 J/m², as the mean of its two sides."]}, "run_times": {"this_property": ["The learned potential PET-OMat, first guess at the structure, which DFT may not use (46 atoms): 10 s on 4 vCPUs (AMD EPYC).", "The learned potential PET-OMat, screening and relaxations of candidate slabs, 5 runs: from 8 s (at most 96 atoms) to 3.4 min (at most 200 atoms, 5 faces) on 16 vCPUs, summing to 8.2 min.", "r²SCAN relaxation in a fixed cell, 7 runs (spin-polarised, cell with vacuum): from 1.7 min (92 atoms, 16 k-points, 4 steps) to 9.0 min (138 atoms, 12 k-points, 5 steps) on 16 vCPUs (AMD EPYC), summing to 28 min.", "r²SCAN single point, 9 runs (spin-polarised): from 2.2 min (92 atoms, 36 k-points, cell with vacuum) to 11 min (138 atoms, 24 k-points, cell with vacuum) on 16 vCPUs (AMD EPYC), summing to 38 min.", "r²SCAN single point (138 atoms, 24 k-points, spin-polarised, cell with vacuum): 5.8 min on 32 vCPUs (AMD EPYC).", "Together these used 23 vCPU-hours.", "These runs were for 7 cuts of its faces together."]}}